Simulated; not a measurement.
{"formula": "La2Mg4IrPt", "space_group": "Amm2", "property": "electric field gradients and quadrupole couplings", "method": {"name": "r²SCAN", "program": "dft", "known_error": "These runs use's own PAW data, which differ from the ground state's."}, "notes": ["The gradients are for atoms at rest. Vzz is the tensor's principal value of largest size. A coupling is the size of eQVzz/h, for the isotope's tabulated quadrupole moment Q (Stone, IAEA, INDC(NDS)-0833, 2021). A site's number counts its element's sites in the structure's order.", "Spin–orbit coupling is left out, which can move the gradients at and beside Ir and Pt. In our tests it moved some heavy elements' by next to nothing, and Bi's in Bi₂Se₃ by over half.", "We haven't compared a gradient at Pt with measurement, so the known error doesn't cover it."], "caution": "Some of these results are doubtful; see the notes after them.", "values": {"sites": {"La1": {"Vzz_1e21_V_per_m2": 7.66, "asymmetry": 0.63, "isotope": "139La", "quadrupole_coupling_size_MHz": 38.1, "highest_NQR_line_MHz": 7.83}, "La2": {"Vzz_1e21_V_per_m2": 7.99, "asymmetry": 0.36, "isotope": "139La", "quadrupole_coupling_size_MHz": 39.8, "highest_NQR_line_MHz": 8.41}, "Mg1": {"Vzz_1e21_V_per_m2": 0.9, "asymmetry": 0.29, "isotope": "25Mg", "quadrupole_coupling_size_MHz": 4.31, "highest_NQR_line_MHz": 1.27}, "Mg2": {"Vzz_1e21_V_per_m2": -1.26, "asymmetry": 0.44, "isotope": "25Mg", "quadrupole_coupling_size_MHz": 6.05, "highest_NQR_line_MHz": 1.75}, "Ir": {"Vzz_1e21_V_per_m2": -26.8, "asymmetry": 0.97, "isotope": "191Ir", "quadrupole_coupling_size_MHz": 528, "highest_NQR_line_MHz": 303}, "Pt": {"Vzz_1e21_V_per_m2": 27.4, "asymmetry": 0.72}}}, "structure": {"cell": {"a": 8.397, "b": 4.238, "c": 10.427}, "sites": [["La", "2a", 0, 0, 0], ["La", "2b", 0.5, 0, 0.1245], ["Mg", "4c", 0.1916, 0, 0.7207], ["Mg", "4c", 0.3028, 0, 0.4055], ["Ir", "2a", 0, 0, 0.2897], ["Pt", "2b", 0.5, 0, 0.8368]], "relaxed_in": "r²SCAN", "starting_structure": "a calculated one from the Open Quantum Materials Database"}, "ground_state": {"method": "r²SCAN", "program": "dft", "energy_above_hull_meV_per_atom": 1, "magnetic_order": "none"}, "notes_on_the_results": {"notes": ["By Löwdin's projections in the DFT code, Ir's d orbitals hold 8.52 electrons, and dxy + dx²−y² − (dxz + dyz)/2 − dz² is −0.06, with z along the axis of Vzz. These counts move charge from anions to cations, so they compare only between sites with like neighbours, and to about 0.03 electron. A positive imbalance makes Vzz more positive, but uneven p orbitals, which aren't counted, often outweigh it.", "The gradient at Pt is what is left of large parts that cancel.", "The gradient at Ir is less sure than the known error says.", "At La1, La2, Mg1, Mg2 and Pt, a coarser mesh of k-points may change the gradient by up to a quarter, or by 0.04 × 10²¹ V/m² where it is small.", "Where the asymmetry is near 1, Vzz's sign and axis say little."]}, "run_times": {"this_property": ["r²SCAN single point with electric field gradients (8 atoms, 2,160 k-points): 4.1 min on 4 vCPUs (Intel Xeon).", "r²SCAN single point with electric field gradients on a coarser k-mesh as a check (8 atoms, 1,024 k-points): 2.4 min on 4 vCPUs (Intel Xeon).", "r²SCAN single point (8 atoms, 480 k-points): 36 s on 4 vCPUs (AMD EPYC).", "Together these used 28 vCPU-minutes."]}}